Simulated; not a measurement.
{"formula": "HgTi2Br6", "space_group": "C2/m", "property": "magnetic ground state among collinear orders", "method": {"name": "r²SCAN+U+rVV10 (U = 1.4 eV on Ti)", "program": "dft", "known_error": "On oxides and halides with a U in our tests, it told rightly whether a magnet has a net moment or is an antiferromagnet in 158 of 184, missed measured ordered moments by 0.3 μB on average, and gave an order to 10 of 11 that really have none. Its competing phases and elements may have used any of our builds. Put on one zero, their energies agreed within 0.13 meV per atom in nine of ten, but about one magnetic run in fifty ended in another state."}, "notes": ["The moments are spins alone, and a site's is that within a sphere whose radius is about 0.4 of its atom's shortest bond.", "The values with spin–orbit coupling rest on a further run, with no atom moved and the spins started along c. All the others leave it out.", "In our tests on five chlorides and bromides, the gap in r²SCAN with a U was up to 1.5 eV too narrow.", "A U can give moments to a compound with one d electron that really has none, as it does the metal SrVO₃, and VO₂, whose ions really pair.", "With a U, an order of the d orbitals can distort a crystal far more than it really does."], "caution": "Some of these results are doubtful; see the notes after them.", "structure": {"cell": {"a": 6.473, "b": 11.543, "c": 8.537, "beta": 92.31}, "sites": [["Hg", "2a", 0, 0, 0], ["Ti", "4h", 0, 0.3375, 0.5], ["Br", "4i", 0.3617, 0, 0.6764], ["Br", "8j", 0.1737, 0.1775, 0.3248]], "relaxed_in": "r²SCAN+U+rVV10 (U = 1.4 eV on Ti)", "starting_structure": "a calculated one from the Alexandria database"}, "values": {"magnetic_order": "ferromagnetic", "kind_of_order_is_decided_in_this_method": false, "net_moment_μB_per_formula_unit": 2.0, "magnetisation_T": 0.073, "site_moments_μB": {"Ti": 0.89}, "with_spin_orbit": {"sizes_of_spin_moments_μB": {"Ti": 0.89}, "net_spin_moment_μB_per_formula_unit": 2.0}, "without_it_on_the_same_k_points": {"sizes_of_spin_moments_μB": {"Ti": 0.89}, "net_spin_moment_μB_per_formula_unit": 2.0}, "list_of_orders": [{"order": "spins opposed in none of the Ti–Ti pairs at 3.75 Å, none at 3.82 Å and all at 8.54 Å", "energy_meV_per_magnetic_atom": -0.1}, {"order": "parallel spins", "energy_meV_per_magnetic_atom": 0}, {"order": "spins opposed in none of the Ti–Ti pairs at 3.75 Å, half at 3.82 Å and none at 8.54 Å", "energy_meV_per_magnetic_atom": 1.3}, {"order": "spins opposed in none of the Ti–Ti pairs at 3.75 Å, half at 3.82 Å and all at 8.54 Å", "energy_meV_per_magnetic_atom": 1.4}, {"order": "spins opposed in all of the Ti–Ti pairs at 3.75 Å, none at 3.82 Å and none at 8.54 Å", "energy_meV_per_magnetic_atom": 2.1}]}, "ground_state": {"method": "r²SCAN+U+rVV10", "program": "dft", "energy_above_hull_meV_per_atom": 83}, "notes_on_the_results": {"notes": ["By their coarse meshes of k-points, the list's energies can be several meV off.", "The crystal's relaxation began in space group P-31m with 9 atoms in the primitive cell, and didn't keep that symmetry.", "The crystal's strongest bonds, judged by their lengths, formed layers before its relaxation, and now form a three-dimensional network.", "The magnetic order is undecided, since the lowest states are too close to rank with confidence. One of them has opposed spins and no net moment, and the values are for another.", "No state is clearly lower than this one, of those found from 18 collinear starts. The list's distances and energies, per Ti, are from rougher runs with fewer k-points, on the structure relaxed from parallel spins. With the full k-points, and relaxed only where that promised a gain, the best other state lies 0.1 meV per Ti lower. That is so slight that parallel spins are shown by convention. The gap depends on the order: in r²SCAN+U+rVV10 and on the same k-points, another state, with opposed spins and no net moment, has a gap that is 0.07 eV wider. In the rougher runs, an opposed order at +2.3 meV per Ti has a gap in r²SCAN+U+rVV10 that is 0.14 eV wider than parallel spins'. The list leaves out further states, from +2.1 up.", "The electrons with a U may settle in several states, and this is the lowest that a search found in this cell. The orbitals with a U have less symmetry than the starting structure, and the atoms were free to follow."]}}